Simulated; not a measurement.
{"stack_from_the_bottom_up": "C54 TiSi2(001) | about 7.5 O atoms per nm² | Mo(110)", "subject": "The electrical resistance and the adhesion of a join that holds foreign atoms, such as an etch, a precursor or the air leaves, as at the floor of a via in a chip's wiring.", "series": ["C54 TiSi2(001) | about 7.5 O atoms per nm² | another conductor (what changes is that conductor, and with it the match of the lattices)", "Mo(110) | about 7.5 O atoms per nm² | another conductor (what changes is that conductor, and with it the match of the lattices)", "O between C54 TiSi2(001) and Mo(110) (what changes is its amount)", "About 7.5 foreign atoms per nm² between C54 TiSi2(001) and Mo(110) (what changes is their element)"], "method": {"structure": "Plane-wave PAW r²SCAN in our DFT code, at 0 K, with a smooth cutoff centred on 540 eV and no spin–orbit coupling. The slab has 129 atoms and 78 Å², with vacuum beyond it and a dipole correction. Its crystals share one plane lattice, at which each bulk was relaxed along the normal. Each lead's outer planes keep that bulk's spacing, and the upper ones move as one block. The rest was relaxed with 12 k-points in the plane and 0.2 eV of Gaussian smearing, without spin.", "search": "The learned potentials PET-MAD-XS and PET-MAD proposed forms, in 3,555 relaxations and short anneals. Those varied each crystal's translation and twin, the foreign atoms' places, those of a compound's unlike atoms, and the number of each lead's atoms at its face (by whole formula units), which come from or go to its bulk. The first, independent searches ended 0.09, 0.14, 0.34 and 0.47 J/m² over PET-MAD's lowest, and others went on from their forms, so a lower one may well exist. r²SCAN relaxed 13 forms, and the lowest that kept both leads' crystals whole is given, whose start PET-MAD had put 0.12 J/m² over its own. The faces, their orientation and the repeat were chosen, and the foreign atoms were kept at the join and from forming a gas's molecules, so their loss wasn't tried.", "resistance": "Landauer transmission at zero bias between two semi-infinite perfect crystals, from plane-wave PAW DFT in our DFT code, in r²SCAN, PBEsol and LAK (the meta-GGA of Lebeda, Aschebrock and Kümmel), all on one structure. The junction's potential comes from a slab of 244 atoms, with about 15 Å or more of each crystal, k-points that span 38 Å or more, a Gaussian smearing of 0.1 eV and no search for lower electronic states. Each crystal's potential comes from a bulk run of its own. The plane waves fade out smoothly around 540 eV in r²SCAN, 510 eV in PBEsol and 570 eV in LAK. The conductance per area, G, is averaged over the electrons' energies at 300 K, with the atoms at rest, and is summed over 62 inequivalent k-points in r²SCAN, on a fixed mesh of 12×10. With G₁ and G₂ the perfect crystals' ballistic conductances, the specific resistance is 1/G − (1/G₁ + 1/G₂)/2, a formula that takes the arriving electrons' directions to be randomised. 1 fΩ m² is 10⁻¹⁵ Ω m².", "adhesion": "The work of separation is the least that was found for a cut at the join, with the foreign atoms free to take any place on either face, so a fast crack may need more. The leads' atoms only relax after each such move, though that can rebuild a face. None comes from or goes to the bulk on parting, so the faces keep any vacancies of the join. The potentials relaxed 697 partings, and r²SCAN their best 6. Those came from two independent searches, whose works differed by 0.11 J/m² (6.3%). They tried other places for the foreign atoms only in cuts that ran among them or within about a plane of the nearest, though then from any depth, and only relaxed the other cuts. Each half keeps the stack's plane lattice, and was shaken and relaxed by r²SCAN, with no other search for reconstructions. The energies are single points with 24 k-points and 0.15 eV of smearing, extrapolated to none, each with a search for lower electronic states, which tries other magnetic orders in r²SCAN only. PBEsol and RPBE use r²SCAN's structures, scaled evenly to their own mean volume of the two leads."}, "checks_and_errors": {"resistance": "This method missed its lab check. On sharp joins of 27 pairs of elemental metals, the main method differed from the resistances measured in cold, mostly sputtered multilayers by a factor of 1.8 on average, with 16 too high, and several off by over threefold. A magnet counted by a quarter of the sum of its two spins' resistances. Without the 4 pairs that mix most in those samples the mean factor was 1.6. Where two pairs' measurements differ by over 75%, it ordered them rightly 83% of the time. Through a layer of h-BN it was many orders of magnitude under the one measurement, whose transferred sheet may not have been in clean contact. We found no usable measurement for a conducting liner, a residue or a compound's join. As a second code, SIESTA with TBtrans repeated 88 of our smaller junctions in PBEsol, on the same structures and by the same formula. Of those, 53 had a liner or residue, and 81 were drawn at random. It gave no result on 2 more. It hadn't finished 2 more. Our DFT code's whole resistance differed from SIESTA's by a median 1.9%, and by at most 17%.", "adhesion": "Works of adhesion missed our lab check, on 12 similar pairs, nearly all with Cu. Clean cells at 0 K differed from the measurements, most of which were made hot, by 99% of their size on average (10 too high).", "our_tests_of_these_stacks": "In 12 stacks, longer leads with refined k-points moved the resistance by under 4%, but by 9% through graphene. In eight, denser k-points moved the work by under 1%. The structure is far less sure. Nearly tied forms have differed twofold in resistance. In ten such joins a repeat of 1.6 to 2 times the area, with nearly the same amount, changed the resistance by a median 11% and by up to 33%. It changed the work by a median 11% and by up to 43%, except that the weakest join's doubled. Those changes include any misses of the searches. In 12 drawn at random, a search of twice the effort from another seed ended over 0.01 J/m² lower twice and higher twice, by up to 0.09 J/m² (about 4% of a typical work). ", "limits": "A join with foreign atoms is in the lowest form that was found with the conductors' faces free to rearrange, and not as a process would leave it. Leads of one conductor are aligned or twinned, so their clean join has no ordinary grain boundary and little or no resistance, whereas two conductors' has its own. The repeat is too small for wide islands. Semilocal functionals can make an oxide or a halide conduct too well."}, "layers_in_r²SCAN": {"lower TiSi2": {"crystal": "C54", "axes_of_its_indices_A": [4.8, 8.2, 8.5], "surface_cells": 4, "principal_strains_in_the_plane_percent": [1.0, -1.9], "strain_along_the_normal_percent": 0.0}, "O": {"atoms": {"O": 6}, "atoms_per_nm2": 7.7, "range_of_their_heights_A": 2.28}, "upper Mo": {"crystal": "bcc", "surface_cells": 11, "principal_strains_in_the_plane_percent": [2.0, -1.0], "strain_along_the_normal_percent": -0.5, "least_angle_between_its_closest_rows_and_those_of_the_crystal_below_deg": 13}, "atoms_added_to_the_lower_and_the_upper_lead's_perfect_face": [6, 2]}, "resistance": {"by_method": {"r²SCAN": {"specific_resistance_fOhm_m2": 3.39, "conductance_per_fOhm_m2": 0.21, "perfect_crystal's_ballistic_conductance_per_fOhm_m2": {"lower TiSi2": 0.532, "upper Mo": 1.15}, "percent_of_channels_reflected": {"lower TiSi2": 60.5, "upper Mo": 81.8}, "percent_that_must_reflect_for_want_of_a_channel_at_the_same_wavevector_of_this_cell": {"lower TiSi2": 0.0, "upper Mo": 54.0}, "change_in_the_resistance_on_every_other_k_point_percent": -1.3}, "PBEsol": {"specific_resistance_fOhm_m2": 3.18, "conductance_per_fOhm_m2": 0.2202, "perfect_crystal's_ballistic_conductance_per_fOhm_m2": {"lower TiSi2": 0.531, "upper Mo": 1.19}, "percent_of_channels_reflected": {"lower TiSi2": 58.5, "upper Mo": 81.5}, "percent_that_must_reflect_for_want_of_a_channel_at_the_same_wavevector_of_this_cell": {"lower TiSi2": 0.0, "upper Mo": 55.0}, "change_in_the_resistance_on_every_other_k_point_percent": -1.4}, "LAK": {"specific_resistance_fOhm_m2": 3.48, "conductance_per_fOhm_m2": 0.2054, "perfect_crystal's_ballistic_conductance_per_fOhm_m2": {"lower TiSi2": 0.534, "upper Mo": 1.1}, "percent_of_channels_reflected": {"lower TiSi2": 61.6, "upper Mo": 81.3}, "percent_that_must_reflect_for_want_of_a_channel_at_the_same_wavevector_of_this_cell": {"lower TiSi2": 0.0, "upper Mo": 51.0}, "change_in_the_resistance_on_every_other_k_point_percent": -0.6}}, "range_across_methods_as_percent_of_their_mean": 9.0, "what_it_adds_to_a_via_of_10_by_10_nm_in_r²SCAN_ohm": 33.9}, "adhesion": {"the weakest cut": {"work_of_separation_J_m2": {"r²SCAN": 1.81, "PBEsol": 2.1, "RPBE": 1.24}, "O_atoms_on_each_half": {"lower": 4, "upper": 2}, "outer_layers_of_each_relaxed_half_ending_at_its_face": {"lower": "8 Si + 4 Ti / 4 Si + 4 Ti + 2 O (over 0.7 Å) / 2 O", "upper": "11 Mo / 7 Si + 2 Mo + 2 Ti / 2 O / 1 Si"}, "work_functions_of_the_parted_faces_in_r²SCAN_eV": {"lower half": 4.26, "upper half": 4.76}}}, "the_last_work_in_two_codes_by_r²SCAN_on_the_relaxation's_k_points_J_m2": {"VASP": 1.81, "our DFT code": 1.81}, "other_low_forms": [{"r²SCAN_energy_over_the_given_form_J_m2": 0.014, "r²SCAN_specific_resistance_fOhm_m2": 3.16}, {"r²SCAN_energy_over_the_given_form_J_m2": 0.021, "r²SCAN_specific_resistance_fOhm_m2": 3.13}], "with_copper_for_comparison": {"Cu(111) | about 7.5 O atoms per nm² | Cu(111)": {"specific_resistance_fOhm_m2": {"r²SCAN": 1.27, "PBEsol": 1.19, "LAK": 1.32}, "work_of_separation_J_m2": {"r²SCAN": 1.55, "PBEsol": 1.49, "RPBE": 0.67}}}, "bonds_and_charges_in_r²SCAN": {"O": {"its_atoms": {"O": {"atoms": 6, "mean_bader_charge_e": -1.47}}, "their_neighbours": {"O-O": {"shortest_A": 2.37}, "O-Si": {"shortest_A": 1.67, "within_2.12_A": {"for_each_atom": 0.8, "mean_A": 1.73}}, "O-Ti": {"shortest_A": 1.91, "within_2.53_A": {"for_each_atom": 3.0, "mean_A": 2.1}}, "O-Mo": {"shortest_A": 3.21}}, "the_leads'_atoms_within_its_range_of_heights": {"Si": {"atoms": 5, "mean_bader_charge_e": -0.3}, "Ti": {"atoms": 4, "mean_bader_charge_e": 1.56}}, "the_leads'_atoms_that_it_touches_beyond_that_range": {"Si": {"atoms": 4, "mean_bader_charge_e": 0.4}, "Ti": {"atoms": 4, "mean_bader_charge_e": 1.43}}}, "the leads' deeper relaxed planes": {"lower TiSi2": {"Si": {"atoms": 15, "mean_bader_charge_e": -0.64}, "Ti": {"atoms": 6, "mean_bader_charge_e": 1.24}}, "upper Mo": {"Mo": {"atoms": 22, "mean_bader_charge_e": 0.02}}}, "net_bader_charge_e_per_nm2": {"O": -11.3}}, "notes": ["From the bottom up, the repeat's layers of atoms around the O are 8 Si + 4 Ti / 8 Si + 4 Ti / 5 Si + 4 Ti + 3 O (over 0.8 Å) / 7 Si + 3 O + 2 Mo + 2 Ti (over 1.5 Å) / 11 Mo, with 2.1, 2.1, 2.3 and 2.3 Å between their mean heights. The plane there that the fewest bonds between the leads' atoms cross has 55% as many as in the lower crystal, counting a bond as fading from 2.8 to 3.12 Å.", "On parting, 2 Si of the leads moved by over 1 Å (up to 1.7), and the work includes whatever that rebuilding gains."], "structure": {"about": "The relaxed slab. Its first 24 atoms and its next 22 are perfect crystal, which the lower and the upper lead continue.", "cell_A": [[8.2254, 0.0, 0.0], [0.3277, 9.4739, 0.0], [0.0, 0.0, 37.0]], "atoms_A": [["Si", 5.824, 9.444, 8.63], ["Si", 1.466, 2.339, 8.63], ["Si", 5.661, 4.707, 8.63], ["Si", 1.63, 7.076, 8.63], ["Si", 2.729, 0.03, 8.63], ["Si", 6.923, 2.398, 8.63], ["Si", 2.893, 4.767, 8.63], ["Si", 7.087, 7.135, 8.63], ["Ti", 4.195, 2.368, 8.623], ["Ti", 0.164, 4.737, 8.623], ["Ti", 4.359, 7.105, 8.623], ["Ti", 0.0, 0.0, 8.623], ["Si", 5.072, 8.319, 6.5], ["Si", 0.713, 1.214, 6.5], ["Si", 4.908, 3.582, 6.5], ["Si", 0.877, 5.951, 6.5], ["Si", 3.481, 1.155, 6.5], ["Si", 7.676, 3.523, 6.5], ["Si", 3.645, 5.892, 6.5], ["Si", 7.84, 8.26, 6.5], ["Ti", 6.21, 1.184, 6.507], ["Ti", 2.179, 3.553, 6.507], ["Ti", 6.374, 5.921, 6.507], ["Ti", 2.343, 8.29, 6.507], ["Mo", 2.915, 4.44, 26.24], ["Mo", 2.077, 1.856, 26.24], ["Mo", 1.568, 8.746, 26.24], ["Mo", 0.731, 6.162, 26.24], ["Mo", 8.119, 3.579, 26.24], ["Mo", 7.282, 0.995, 26.24], ["Mo", 6.773, 7.885, 26.24], ["Mo", 5.935, 5.301, 26.24], ["Mo", 5.098, 2.717, 26.24], ["Mo", 4.261, 0.134, 26.24], ["Mo", 3.752, 7.024, 26.24], ["Mo", 4.425, 4.871, 28.457], ["Mo", 3.588, 2.287, 28.457], ["Mo", 3.078, 9.177, 28.457], ["Mo", 2.241, 6.593, 28.457], ["Mo", 1.404, 4.009, 28.457], ["Mo", 0.567, 1.426, 28.457], ["Mo", 8.283, 8.316, 28.457], ["Mo", 7.446, 5.732, 28.457], ["Mo", 6.609, 3.148, 28.457], ["Mo", 5.772, 0.564, 28.457], ["Mo", 5.262, 7.454, 28.457], ["Si", 6.806, 7.903, 17.576], ["Si", 7.935, 7.792, 15.165], ["Si", 6.254, 0.596, 14.852], ["Si", 0.77, 5.217, 14.879], ["Si", 6.005, 5.461, 17.67], ["Si", 4.943, 8.19, 15.185], ["Si", 8.095, 3.837, 17.703], ["Si", 3.375, 6.042, 14.942], ["Ti", 2.321, 8.551, 15.093], ["Ti", 7.254, 0.944, 17.32], ["Ti", 2.221, 1.859, 17.28], ["Ti", 6.163, 5.722, 15.115], ["Si", 3.747, 8.238, 12.959], ["Si", 7.631, 1.076, 12.812], ["Si", 3.474, 3.555, 12.896], ["Si", 7.693, 5.93, 12.942], ["Si", 0.93, 8.335, 12.984], ["Si", 4.909, 1.247, 12.905], ["Si", 1.059, 3.501, 12.778], ["Si", 4.905, 5.97, 12.9], ["Ti", 2.222, 1.133, 12.906], ["Ti", 6.268, 3.552, 13.084], ["Ti", 2.19, 5.959, 12.825], ["Ti", 6.448, 8.226, 13.008], ["Si", 2.988, 7.169, 10.766], ["Si", 6.814, 0.02, 10.775], ["Si", 2.834, 2.416, 10.766], ["Si", 7.012, 4.744, 10.83], ["Si", 1.693, 9.453, 10.782], ["Si", 5.589, 2.352, 10.81], ["Si", 1.551, 4.728, 10.705], ["Si", 5.75, 7.042, 10.802], ["Ti", 4.111, 0.029, 10.809], ["Ti", 0.087, 2.371, 10.747], ["Ti", 4.279, 4.728, 10.784], ["Ti", 0.244, 7.096, 10.812], ["Mo", 6.61, 3.17, 19.58], ["Mo", 5.764, 0.551, 19.57], ["Mo", 5.262, 7.437, 19.576], ["Mo", 4.385, 4.858, 19.533], ["Mo", 3.558, 2.289, 19.652], ["Mo", 3.104, 9.175, 19.586], ["Mo", 2.253, 6.573, 19.583], ["Mo", 1.422, 4.021, 19.584], ["Mo", 0.573, 1.417, 19.645], ["Mo", 8.299, 8.333, 19.601], ["Mo", 7.467, 5.783, 19.663], ["Mo", 8.113, 3.599, 21.811], ["Mo", 7.281, 1.004, 21.804], ["Mo", 6.775, 7.892, 21.816], ["Mo", 5.916, 5.301, 21.808], ["Mo", 5.096, 2.709, 21.819], ["Mo", 4.27, 0.126, 21.809], ["Mo", 3.762, 7.02, 21.804], ["Mo", 2.917, 4.452, 21.796], ["Mo", 2.059, 1.854, 21.818], ["Mo", 1.581, 8.73, 21.802], ["Mo", 0.738, 6.163, 21.828], ["Mo", 1.404, 4.009, 24.024], ["Mo", 0.569, 1.424, 24.014], ["Mo", 8.282, 8.32, 24.017], ["Mo", 7.446, 5.736, 24.021], ["Mo", 6.605, 3.151, 24.016], ["Mo", 5.776, 0.563, 24.017], ["Mo", 5.262, 7.449, 24.015], ["Mo", 4.425, 4.871, 24.013], ["Mo", 3.584, 2.289, 24.01], ["Mo", 3.084, 9.174, 24.022], ["Mo", 2.244, 6.592, 24.02], ["O", 0.985, 0.232, 16.581], ["Si", 2.686, 4.687, 17.431], ["Si", 1.69, 8.439, 17.7], ["O", 2.835, 3.474, 16.243], ["Si", 4.245, 0.066, 17.511], ["Si", 5.074, 2.424, 17.709], ["Ti", 0.474, 1.629, 15.033], ["O", 0.18, 2.56, 16.669], ["O", 2.393, 1.183, 14.924], ["Ti", 4.337, 2.45, 15.132], ["O", 5.707, 3.838, 14.986], ["Mo", 3.849, 6.945, 17.142], ["O", 0.38, 3.535, 14.385], ["Mo", 0.536, 6.185, 17.137]]}, "run_times": ["r²SCAN relaxation of a bulk crystal, in our DFT code (6 atoms): 31 s on 16 vCPUs (AMD EPYC).", "r²SCAN relaxation of a bulk crystal, in our DFT code (1 atoms): 4 s on 8 vCPUs (AMD EPYC).", "r²SCAN relaxation of the bulk crystals on their common plane lattice, in our DFT code (6 atoms): 53 s on 16 vCPUs (AMD EPYC).", "search for the stack's forms with the learned potentials PET-MAD-XS and PET-MAD, 10 runs (127 to 129 atoms): 1,360 to 4,955 s each on 16 vCPUs (AMD EPYC, Intel Xeon).", "r²SCAN relaxation of the stack, in our DFT code, 13 runs (128 to 131 atoms): 692 to 1,748 s each on 16 vCPUs (AMD EPYC, Intel Xeon, Intel Xeon 6975P-C).", "r²SCAN single point of a strained bulk crystal, in our DFT code, 2 runs (1 to 6 atoms): 31 to 200 s each on 16 vCPUs (AMD EPYC, Intel Xeon).", "r²SCAN single point, in our DFT code, 4 runs (69 to 129 atoms): 47 to 119 s each on one H100.", "search for the weakest cut with the learned potentials PET-MAD-XS and PET-MAD, 2 runs (129 atoms): 242 to 392 s each on 16 vCPUs (AMD EPYC, Intel Xeon).", "r²SCAN relaxation of one of the parted halves, in our DFT code, 12 runs (60 to 69 atoms): 86 to 390 s each on 16 vCPUs (AMD EPYC, AMD EPYC 9R45, Intel Xeon, Intel Xeon 6975P-C).", "r²SCAN single point, in our DFT code (60 atoms): 1,533 s on 16 vCPUs (Intel Xeon 6975P-C).", "PBEsol relaxation of a bulk crystal, in our DFT code (6 atoms): 34 s on 16 vCPUs (AMD EPYC).", "PBEsol relaxation of a bulk crystal, in our DFT code (1 atoms): 7 s on 8 vCPUs (AMD EPYC).", "PBEsol single point, in our DFT code (60 atoms): 252 s on 16 vCPUs (AMD EPYC).", "RPBE relaxation of a bulk crystal, in our DFT code (6 atoms): 42 s on 16 vCPUs (AMD EPYC).", "RPBE relaxation of a bulk crystal, in our DFT code (1 atoms): 6 s on 8 vCPUs (AMD EPYC).", "RPBE single point, in our DFT code, 2 runs (60 to 69 atoms): 377 to 1,763 s each on 16 vCPUs (Intel Xeon 6975P-C, Intel Xeon Platinum 8488C).", "r²SCAN single point, in our DFT code, in which at least one calculation stopped for want of memory: 830 s on 16 vCPUs (Intel Xeon 6975P-C).", "PBEsol single point, in our DFT code, in which at least one calculation stopped for want of memory: 685 s on 16 vCPUs (Intel Xeon Platinum 8488C).", "PBEsol single point, in our DFT code, 2 runs (69 to 129 atoms): 35 to 37 s each on one H100.", "RPBE single point, in our DFT code (129 atoms): 43 s on one H100.", "r²SCAN transmission in our DFT code, 3 runs (244 atoms): 126 to 129 s each on one H100.", "PBEsol transmission in our DFT code (244 atoms): 126 s on one H100.", "LAK transmission in our DFT code (244 atoms): 143 s on one H100."]}